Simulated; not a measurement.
{"kind": "the pinning of a ferroelectric domain wall by a point defect", "material": "ZrO₂", "phase": "the polar orthorhombic phase (Pca2₁), with its long axis a, its polar and spacer layers of oxygen stacked along b, and its polar axis c. Its non-polar parent is taken as the cubic fluorite", "condition": "on its own relaxed lattice", "wall": "180° wall on (010), with the tetragonal pattern reversed and the polar layers in register, which is locally Pbca", "domains": "B is A under the operation (a,b,−c) about a cation's site of the cubic fluorite. The tetragonal pattern is the oxygen columns' alternating shift along a.", "route": "As the wall moves, the threefold oxygens pass through the cations' plane, into the next tetrahedron along c. A layer that is half switched shears towards the monoclinic phase, and isn't counted as a form of this wall.", "defect": "a vacancy of O, with a charge of +2", "site": "at (0.25, 0.75, 0.25) of the non-polar parent's cell. The oxygen's site has 3 cation neighbours in A and 3 in B", "method": "Plane-wave PAW DFT at 0 K, with no applied field and no zero-point energy, in our DFT code, whose builds are named with the runs below. The main method is r²SCAN+rVV10, on whose forces the structures were relaxed. The periodic cell has 168 sites and two walls, and is 35 Å long. Its vectors are held at the clean cell's, midway through a step. The defect repeats every 7.3 Å along the wall, one to 54 Å², and every energy is for that area. A uniform background balances its charge, with no correction. Its images make a charged sheet, whose field can attract a wall that is more polarisable than a domain. One wall was put at 4 places, 5.1 Å apart. At each, the defect began on its own site, wherever the switching had carried that, and its diffusion wasn't searched. Deep in a domain the defect lies 12.6 Å or more from either wall. Each time DFT relaxed it, the learned potential PET-MAD then relaxed 11 shaken copies, and DFT tried the lowest other forms that it found, and those from the wall's other places, if any. PET-MAD also relaxed up to 22 starts each time with one nearby oxygen moved by about 1 Å. DFT tried up to three low forms from those, and any like forms from the other places, short of a hop, which lowered none of the structures. Switching carries the defect along, and a wall that leaves it behind wasn't calculated. A wall's stated distance leaves out any slide or lean of under a fifth of a step. At its lowest place, the host's moves and any empty site count from a clean cell whose wall lies only about there, which can shift them by 0.1 Å or more. A climbing elastic band joins each place to the next. It began on the clean wall's path, and on another too where PET-MAD found a lower one from other orders of the moving rows. The values in r²SCAN, PBEsol, LDA and HSE06 are single points on the main method's structures, stretched to each one's own lattice, which tend to agree better than separate relaxations would. Our DFT code's energies are on a shifted 2×2×1 k-mesh, at a cutoff of 540 eV (510 in HSE06). Its search for lower electronic states was on for each of those points, which were closed shells, without spin.", "numerical_checks": "For 55 cases in AlN, GaN and ZnO, a cell of 1.5 or 2 times the area, with longer columns, changed 54 bindings by 0.012 eV on average (7% of their mean size, and 0.15 eV at most, though some under 0.04 eV rose by half or more), and one by 0.22 eV, or 46% (GaN's N vacancy with a charge of +3, which took another form in the wider cell). But the barrier through the defect, less the clean wall's, fell in 46 of the 47 that have one, on average by about 100% of its mean size, and in nine enough to change its sign. For three defects in PbTiO₃, at 2.25 times the area, those two changes were 27% and 87%. For six at HfO₂'s Pbca wall, at twice the area, they were 7% and 104%, and for a charged vacancy the second changed sign. At another of HfO₂'s (010) walls three bindings fell by 8 to 38%, most for a charged vacancy that had held the wall partway through a step. So barriers, and such bindings, hold only for the cell that is named. Other walls of fluorites, and the niobates, hadn't been compared so. In 16 cases VASP's bindings on the same structures differed by 4% on average. Three times as many shaken copies changed none of 15 defects in AlN, HfO₂ and PbTiO₃ by over 1 meV, but shakes can miss a lower form altogether. Only fluorites can have had such starts, and the method says if they did. ", "series": ["The 180° wall on (010), with the tetragonal pattern reversed and the polar layers in register, which is locally Pbca, moving so that the threefold oxygens pass through the cations' plane, into the next tetrahedron along c, in ZrO₂, on its own relaxed lattice, with a defect at (0.25, 0.75, 0.25) of the non-polar parent's cell, in a supercell of 168 sites, changing the defect", "The 180° wall on (010), with the tetragonal pattern reversed and the polar layers in register, which is locally Pbca, moving so that the threefold oxygens pass through the cations' plane, into the next tetrahedron along c, with a vacancy of O, with a charge of +2, at (0.25, 0.75, 0.25) of the non-polar parent's cell, in a supercell of 168 sites, changing the crystal"], "lab_check": "No measured wall energy, barrier or binding energy was found for HfO₂ or ZrO₂, so these values are unchecked. Of the first twelve 180° walls calculated in Hf₀.₅Zr₀.₅O₂, the main method's lowest is the one that is locally Pbca, which is the one that has been imaged (PMC8814215). That is a weak test, since earlier calculations agree. A preprint's line scans find more La at two of HfO₂'s walls than in the domains (arXiv:2603.15041), and our mark, set beforehand, was that La paired with a vacancy binds by over 0.05 eV at more than half of the walls. It does so at four of the six that were calculated, one of them by only 0.07 eV, and the other two give no binding, since the vacancy hops. That too is weak, as it tests only a sign, and our rule for telling a hop was settled after those runs.", "frame": "The wall lies in the xy plane, with the domain A above it and B below, and a step moves it upwards, so that B grows. From the non-polar parent, A's cations are shifted against its anions towards +x, and B's towards −x, and at a 90° wall both towards +z as well. A row is a line of atoms along x.", "meanings": "The binding energy is how far the lowest of the wall's places lies below the defect deep in the domain that it prefers. It's about zero or negative for a defect that repels the wall. It's counted from the named site, and another may be far lower even in a domain. The highest climb is the largest rise from any place to a later one as the wall passes, where steps beyond those calculated are taken to have the clean barrier.", "binding_energy_eV": {"r²SCAN+rVV10": -0.004, "r²SCAN": -0.002, "PBEsol": -0.001, "LDA": -0.006, "HSE06": -0.002}, "energy_deep_in_B_less_that_deep_in_A_eV": {"r²SCAN+rVV10": 0.0, "r²SCAN": -0.001, "PBEsol": -0.001, "LDA": 0.001, "HSE06": -0.001}, "clean_wall's_barrier_eV": {"r²SCAN+rVV10": 0.656, "r²SCAN": 0.688, "PBEsol": 0.65, "LDA": 0.69, "HSE06": 0.768}, "barrier_of_the_step_through_the_defect_upwards_and_downwards_eV": {"r²SCAN+rVV10": [0.985, 0.881], "r²SCAN": [1.018, 0.918], "PBEsol": [0.96, 0.858], "LDA": [1.002, 0.892], "HSE06": [1.107, 1.011]}, "highest_climb_to_pass_the_defect_upwards_and_downwards_eV": {"r²SCAN+rVV10": [1.058, 1.058], "r²SCAN": [1.081, 1.082], "PBEsol": [1.007, 1.008], "LDA": [1.072, 1.071], "HSE06": [1.172, 1.173]}, "agreement": "Every method puts the defect's binding energy to the wall within 0.02 of zero. The methods agree on the sign of the barrier of the step through the defect, as the mean of its two directions, less the clean wall's, and span 12% of the largest value. The methods agree on the sign of the highest climb to pass the defect, in the harder direction, less the clean wall's barrier, and span 12% of the largest value.", "as_the_wall_passes": {"states": ["defect deep in A", "wall 7.6 Å below the defect", "top of band 1", "wall 2.5 Å below the defect", "top of band 2", "wall 2.5 Å above the defect", "top of band 3", "wall 7.6 Å above the defect", "defect deep in B"], "energies_eV": {"r²SCAN+rVV10": [0.0, 0.004, 0.78, 0.073, 1.058, 0.178, 0.971, 0.046, 0.0], "r²SCAN": [0.0, 0.001, 0.808, 0.062, 1.081, 0.163, 1.006, 0.043, -0.001], "PBEsol": [0.0, 0.0, 0.751, 0.047, 1.007, 0.149, 0.922, 0.034, -0.001], "LDA": [0.0, 0.006, 0.805, 0.07, 1.072, 0.179, 0.967, 0.044, 0.001], "HSE06": [0.0, 0.001, 0.89, 0.065, 1.172, 0.16, 1.095, 0.044, -0.001]}}, "in_r²SCAN+rVV10": {"clean_wall_energy_mJ_per_m2": -23, "single_domain": {"lattice_Å": {"a": 5.271, "b": 5.06, "c": 5.083}, "change_of_polarisation_as_the_wall_passes_by_Berry_phases_µC_per_cm2": 132.8}, "deep_in_A": {"a vacancy of O": {"distances_of_the_nearest_counter_ions_from_the_empty_site_Å": [2.27, 2.28, 2.42, 3.24]}, "furthest_move_of_a_host_atom": "O, by 0.50 Å"}, "deep_in_B": {"a vacancy of O": {"distances_of_the_nearest_counter_ions_from_the_empty_site_Å": [2.27, 2.28, 2.42, 3.24]}, "furthest_move_of_a_host_atom": "O, by 0.48 Å"}, "at_the_lowest_of_the_wall's_places": {"a vacancy of O": {"distances_of_the_nearest_counter_ions_from_the_empty_site_Å": [2.27, 2.29, 2.41, 3.25]}, "furthest_move_of_a_host_atom": "O, by 0.45 Å"}}, "from_the_last_filled_level_to_the_first_empty_one_on_the_k-mesh_deep_in_A_deep_in_B_and_at_the_lowest_place_eV": {"about": "The charged sheet bends the bands across this cell, which can narrow these by 1 eV or more, and in a squat cell its images can widen them. So they're neither the crystal's gap nor a lone defect's level.", "r²SCAN+rVV10": [3.46, 3.44, 3.43], "HSE06": [4.47, 4.45, 4.44], "with_the_walls_and_no_defect": {"r²SCAN+rVV10": 4.53, "HSE06": 5.66}}, "structure_in_r²SCAN+rVV10": {"about": "The atoms within 3.9 Å of the defect at the lowest of the wall's places, in Å from it.", "atoms": ["O 0.532 -0.810 1.963", "Zr -0.810 0.953 -1.896", "Zr 1.933 0.591 1.075", "O 0.224 2.281 -0.549", "Zr -0.835 -2.021 1.009", "O -2.201 -1.030 -0.191", "O 0.496 -0.632 -2.533", "O 0.176 -2.639 -0.624", "O 0.487 1.789 2.017", "O 2.605 -1.084 -0.086", "O -2.401 1.537 -0.653", "O -2.024 -0.562 2.323", "Zr 1.849 -2.042 -1.727", "O 2.816 1.581 -0.501", "Zr -3.246 0.521 0.980", "O -2.050 -0.458 -2.771", "O -2.061 2.138 1.976", "Zr -0.800 0.814 3.389", "Zr -0.732 3.416 0.973", "O 0.555 2.001 -3.098"]}, "run_times": ["r²SCAN+rVV10 relaxation of the unit cell in our DFT code, with starts or steps proposed by the learned potential PET-MAD, and its Berry phases (12 atoms): 42 s on 8 vCPUs (AMD EPYC).", "r²SCAN+rVV10 relaxations and elastic bands of a clean wall in our DFT code, with starts or steps proposed by the learned potential PET-MAD and a rough term for long-range fields (84 atoms): 971 s on 16 vCPUs (AMD EPYC).", "r²SCAN+rVV10 single points in our DFT code, with a search for lower electronic states, 3 runs (84 to 168 atoms): 196 to 860 s each on 16 vCPUs (AMD EPYC).", "r²SCAN+rVV10 relaxations and elastic bands of the clean wall in the defect's cell, in our DFT code, with starts or steps proposed by the learned potential PET-MAD (168 atoms): 1,750 s on 16 vCPUs (AMD EPYC).", "r²SCAN+rVV10 relaxations of the defect with the wall at one place, in our DFT code, with starts or steps proposed by the learned potential PET-MAD, 6 runs (167 atoms): 272 to 538 s each on 16 vCPUs (AMD EPYC, Intel Xeon).", "r²SCAN+rVV10 relaxations in our DFT code, where the defect's forms at the wall's places differed, from each other's (167 atoms): 253 s on 16 vCPUs (AMD EPYC).", "a search by the learned potential PET-MAD for forms of the defect with one anion moved far, and r²SCAN+rVV10 relaxations in our DFT code of any low ones, 6 runs: 169 to 265 s each on 16 vCPUs (AMD EPYC).", "r²SCAN+rVV10 elastic bands of one step of the wall, in our DFT code, with starts or steps proposed by the learned potential PET-MAD, 3 runs (167 atoms): 805 to 1,162 s each on 16 vCPUs (AMD EPYC).", "r²SCAN relaxation of the unit cell in our DFT code, with starts or steps proposed by the learned potential PET-MAD, and its Berry phases (12 atoms): 49 s on 8 vCPUs (AMD EPYC).", "r²SCAN single points in our DFT code, with a search for lower electronic states, 2 runs (167 to 168 atoms): 416 to 2,619 s each on 16 vCPUs (AMD EPYC, Intel Xeon).", "PBEsol relaxation of the unit cell in our DFT code, with starts or steps proposed by the learned potential PET-MAD, and its Berry phases (12 atoms): 51 s on 8 vCPUs (AMD EPYC).", "PBEsol single points in our DFT code, with a search for lower electronic states, 2 runs (167 to 168 atoms): 216 to 720 s each on 16 vCPUs (Intel Xeon).", "LDA relaxation of the unit cell in our DFT code, with starts or steps proposed by the learned potential PET-MAD, and its Berry phases (12 atoms): 42 s on 8 vCPUs (AMD EPYC).", "LDA single points in our DFT code, with a search for lower electronic states, 2 runs (167 to 168 atoms): 177 to 222 s each on 16 vCPUs (AMD EPYC).", "HSE06 relaxation of the unit cell in our DFT code, with starts or steps proposed by the learned potential PET-MAD (12 atoms): 51 s on 8 vCPUs (AMD EPYC).", "HSE06 single points in our DFT code, with a search for lower electronic states (168 atoms): 2,705 s on 16 vCPUs (AMD EPYC).", "HSE06 single points in our DFT code, with a search for lower electronic states (167 atoms): 120 s on one H100."]}